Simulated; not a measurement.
{"formula": "GeSb4S7", "space_group": "P-3m1", "property": "Raman spectrum", "method": {"name": "harmonic modes at Γ, from force constants by displacements in r²SCAN+rVV10, and Born charges and Raman tensors by perturbation theory in r²SCAN, with Placzek's formula for a powder's areas at 532 nm and 300 K, off resonance", "program": "The DFT code, with our own scripts for the modes, their symmetries and their areas", "known_error": "In our tests on 40 insulators, half of 110 measured Raman lines were met within 1.4%, and nine in ten within 7%; none of those crystals had an imaginary mode at Γ."}, "notes": ["Strongest means of largest area. Widths aren't calculated, and a narrow line may stand taller.", "Only a few kinds of bond are examined in naming a mode's motion, so it may also stretch others.", "The values leave out spin–orbit coupling.", "The remaining notes are on the crystal's structure and ground state.", "Without spin–orbit coupling, a narrow gap in r²SCAN+rVV10 of a compound of Sb, Te, Hg or Tl can be too wide as well as too narrow."], "caution": "Some of these results are doubtful; see the notes after them.", "values": {"lines_allowed_by_symmetry": 10, "strongest_line_cm-1": null, "strongest_line_percent_of_area": null, "strongest_line_efficiency_1e-9_per_cm_per_sr": null, "total_efficiency_1e-9_per_cm_per_sr": null, "lines": [{"frequency_cm-1": 38, "symmetry": "Eg", "area_percent_of_strongest": null, "kinetic_energy_and_motion": "Sb 91%"}, {"frequency_cm-1": 51, "symmetry": "Eg", "area_percent_of_strongest": null, "kinetic_energy_and_motion": "Sb 92%"}, {"frequency_cm-1": 72, "symmetry": "A1g", "area_percent_of_strongest": null, "kinetic_energy_and_motion": "Sb 75%, S 25%"}, {"frequency_cm-1": 103, "symmetry": "A1g", "area_percent_of_strongest": null, "kinetic_energy_and_motion": "Sb 76%, S 24%"}, {"frequency_cm-1": 156, "symmetry": "Eg", "area_percent_of_strongest": null, "kinetic_energy_and_motion": "S 91%; stretches Sb–S"}, {"frequency_cm-1": 193, "symmetry": "Eg", "area_percent_of_strongest": null, "kinetic_energy_and_motion": "S 92%; stretches Sb–S"}, {"frequency_cm-1": 219, "symmetry": "Eg", "area_percent_of_strongest": null, "kinetic_energy_and_motion": "S 99%"}, {"frequency_cm-1": 249, "symmetry": "A1g", "area_percent_of_strongest": null, "kinetic_energy_and_motion": "S 100%; stretches Sb–S"}, {"frequency_cm-1": 289, "symmetry": "A1g", "area_percent_of_strongest": null, "kinetic_energy_and_motion": "S 75%, Sb 25%; stretches Sb–S"}, {"frequency_cm-1": 293, "symmetry": "A1g", "area_percent_of_strongest": null, "kinetic_energy_and_motion": "S 77%, Sb 23%; stretches Sb–S"}], "optical_modes_by_where_symmetry_allows_them": {"Raman": "5A1g + 5Eg", "infrared": "6A2u + 6Eu"}, "mean_electronic_permittivity": 17.24}, "structure": {"cell": {"a": 3.877, "c": 21.718}, "sites": [["Ge", "1a", 0, 0, 0], ["Sb", "2d", "1/3", "2/3", 0.1544], ["Sb", "2d", "1/3", "2/3", 0.4164], ["S", "1b", 0, 0, 0.5], ["S", "2c", 0, 0, 0.22], ["S", "2d", "1/3", "2/3", 0.6496], ["S", "2d", "1/3", "2/3", 0.9299]], "relaxed_in": "r²SCAN+rVV10", "starting_structure": "a calculated one from the Open Quantum Materials Database"}, "ground_state": {"method": "r²SCAN+rVV10", "program": "dft", "energy_above_hull_meV_per_atom": 87, "magnetic_order": "none"}, "notes_on_the_results": {"notes": ["In r²SCAN+rVV10 the least direct gap is only 0.57 eV, under our limit of 0.7 eV, below which a response of third order depends strongly on the gap, and may not be converged. So the lines' areas are unsettled, and nothing that rests on them counts as a value.", "Its lines under 50 cm⁻¹ aren't counted among the strongest, in the shares or in the efficiencies. They lie close to the laser's own line, and their areas go nearly as the inverse square of an unsure frequency. As calculated, and in percent of the strongest line above 50 cm⁻¹, the area is 119 at 38 cm⁻¹.", "By the unsettled areas, the line of largest area above 50 cm⁻¹, at 193 cm⁻¹ and of symmetry Eg, has an efficiency of 42806 × 10⁻⁹ per cm and steradian, and 23% of the area of all the lines above 50 cm⁻¹. Together, they have 189761 × 10⁻⁹ per cm and steradian.", "The line at 293 cm⁻¹ is 92% as strong as the strongest, so a small error could make them change places.", "For the three strongest lines above 50 cm⁻¹ by the unsettled areas, the sites with at least 15% of the kinetic energy are: S3 (90%) in the Eg line at 193 cm⁻¹; S3 (58%), Sb2 (18%) and S2 (16%) in the A1g line at 293 cm⁻¹; Sb2 (92%) in the Eg line at 51 cm⁻¹. An element's sites are numbered in the structure's order.", "With a least direct gap of only 0.57 eV in r²SCAN+rVV10, the Raman strengths are rough, and in our test a gap of 1.2 eV gave ZnO the wrong strongest line. They grow fast as a gap narrows, so any error in the gap shows in them, and a laser of 2.33 eV that is near the real gap, or above it, gives other strengths, by resonance.", "An imaginary frequency means that in r²SCAN+rVV10 the crystal would distort along that vibration. Moving the atoms along the vibration at 43i cm⁻¹ would lower the space group to Cm or C2, or further, depending on how its components are combined.", "An imaginary mode, Eu at 43i cm⁻¹, isn't Raman-active, and so isn't among the lines.", "Its harmonic spectrum, by frozen waves, has a mode of 90i cm⁻¹ at M, so the crystal may distort at 0 K, and all of this is for the undistorted structure.", "The remaining notes are on the crystal's structure and ground state.", "Another structure of this formula, one built by analogy with a form of SnSb₄S₇, in space group P2_1/m, whose strongest bonds, judged by their lengths, form chains, lies 62 meV per atom below the crystal."]}, "run_times": {"this_property": ["r²SCAN+rVV10 finite-difference Γ-point phonons with their ground state (12 atoms, 200 k-points): 7 s on one H100 GPU.", "r²SCAN DFPT permittivity and Born charges with their ground state (12 atoms, 200 k-points, 338-point k-mesh for the density and further k-points of its own for the field's response): 72 s on 16 vCPUs (AMD EPYC).", "r²SCAN DFPT Raman tensors and χ⁽²⁾ with their ground state (12 atoms, 72 k-points, 392-point k-mesh for the density and further k-points of its own for the field's response): 18 min on 16 vCPUs (Intel Xeon).", "Together these used 5.0 vCPU-hours and 7 s of an H100."]}}